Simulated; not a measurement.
{"formula": "KTl3Mn2Cl9", "space_group": "P-3m1", "property": "Bader charges", "method": {"name": "r²SCAN+U+rVV10 (U = 1.7 eV on Mn), with Bader's analysis of the density", "program": "our DFT code", "known_error": "In our tests on over 100 crystals, our DFT code's and VASP's mean charges of an element differed by 0.01 e in the median, and by about 0.3 e at most, in perchlorates, where our DFT code's match a calculation with all the electrons."}, "notes": ["A Bader charge is not an oxidation state: in a salt it's usually smaller, and in an alloy it also counts how the atoms share the space.", "Our own script averages the atoms' charges, and gives any maximum of the density on a bond between two like atoms of a non-metal or metalloid to those atoms.", "Electrons between the atoms, as in an electride, count as an atom's unless the density has a maximum there.", "The values leave out spin–orbit coupling.", "The remaining notes are on the crystal's structure and ground state.", "r²SCAN+U+rVV10 can choose the wrong magnetic order, or give one to a crystal that really has none."], "caution": "The crystal's structure or ground state is in some doubt; see the notes after the results.", "structure": {"cell": {"a": 6.98, "c": 10.045}, "sites": [["K", "1a", 0, 0, 0], ["Tl", "1b", 0, 0, 0.5], ["Tl", "2d", "1/3", "2/3", 0.2424], ["Mn", "2d", "1/3", "2/3", 0.655], ["Cl", "3f", 0.5, 0, 0.5], ["Cl", "6i", 0.1668, 0.8332, 0.7779]], "relaxed_in": "r²SCAN+U+rVV10 (U = 1.7 eV on Mn)", "starting_structure": "a calculated one from the Alexandria database"}, "values": {"mean_charges_e": {"K": 0.86, "Tl": 0.79, "Mn": 1.53, "Cl": -0.7}, "mean_basin_volumes_Å3": {"K": 20.9, "Tl": 31.8, "Mn": 10.1, "Cl": 29.0}}, "ground_state": {"method": "r²SCAN+U+rVV10", "program": "our DFT code", "energy_above_hull_meV_per_atom": 79, "magnetic_order": "ferromagnetic", "kind_of_order_is_decided_in_this_method": false}, "notes_on_the_results": {"notes": ["The basins leave out 6% of the cell, where the density is under 0.001 electrons per bohr³.", "The remaining notes are on the crystal's structure and ground state.", "The magnetic order is undecided, since the lowest states are too close to rank with confidence.", "The ground state's Fermi level lies about 0.2 eV below a gap of about 2.9 eV, with 1 hole between them for every 15 atoms.", "The crystal comes out as a metal with its U, which suits insulators: a U favours moments, and an order of charges or orbitals that would open a gap can be missed."]}, "run_times": {"this_property": ["Our DFT code, r²SCAN+U+rVV10 single point with Bader charges (15 atoms, 288 k-points, spin-polarised): 60 s on 16 vCPUs (Intel Xeon)."]}}